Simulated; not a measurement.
{"formula": "YAsO4", "space_group": "I4_1/a", "property": "relaxed structure and formation energy", "method": {"name": "r²SCAN", "program": "dft", "known_error": "On oxides and halides in our tests, it missed measured formation enthalpies by 0.07 eV per atom and volumes by 1% on average. Its competing phases and elements may have used any of our builds. Put on one zero, their energies agreed within 0.13 meV per atom in nine of ten, but about one magnetic run in fifty ended in another state."}, "notes": ["A learned potential took the relaxation's first steps, and DFT finished it. No distortion of lower symmetry was looked for, except any that an order of spins or orbitals brings, so the crystal may be unstable against one.", "The hull is built from a list of measured and predicted phases of these elements, in the same method. Most of those were relaxed by a learned potential and then loosely by DFT, which in a few left the potential's cell as it was.", "In our tests the cohesive energies of 22 transition metals missed by 0.4 eV per atom on average, and a compound carries its elements' errors in proportion.", "The formation energy is relative to hcp Y (ferromagnetic in r²SCAN, unlike the real metal; the moments lower that metal by about 40 meV per Y atom), black As (not its usual form) and O₂ molecules.", "The gap in r²SCAN is typically 20 to 30% too narrow, by our tests."], "values": {"formation_energy_eV_per_atom": -2.614, "energy_above_hull_meV_per_atom": 7, "cohesive_energy_eV_per_atom": 5.67, "band_gap_eV": 4.91, "gap_is_direct": true, "least_direct_gap_eV": 4.91, "density_g_per_cm3": 5.41, "volume_Å3_per_atom": 11.66, "magnetic_order": "none", "dimensions_of_bonding": 3, "is_polar": false, "nearest_neighbours_Å": {"As–O": 1.7, "Y–O": 2.34}, "neighbours": {"Y": "8 O (4 at 2.34 and 4 at 2.40 Å) [YO₈ triangular dodecahedron]", "As": "4 O at 1.70 Å [AsO₄ tetrahedron, angles 106 to 117°]", "O": "1 As at 1.70 Å and 2 Y at 2.34 and 2.40 Å"}, "shortest_distances_of_other_pairs_Å": {"Y–Y": 3.76}, "lowest_mixture_of_other_formulas": [{"formula": "YAs3O9", "space_group": "Cc", "share_of_atoms": 0.542, "formation_energy_eV_per_atom": -1.815, "structure_is_by_analogy": true}, {"formula": "Y3AsO7", "space_group": "Cmcm", "share_of_atoms": 0.458, "formation_energy_eV_per_atom": -3.157, "structure_is_by_analogy": true}], "energy_above_that_mixture_meV_per_atom": -184}, "measured": ["Measured on YAsO4 (chernovite, I41/amd): density 4.866 g/cm³ (single crystal, calculated from X-ray cell).", "Measured on YAsO4 (chernovite (zircon type), I41/amd): density 4.85 g/cm³.", "Measured on YAsO4 (chernovite, I41/amd): density 4.87 g/cm³.", "Measured on YAsO4 (I41/amd): volume 12.40 Å³/atom (diffraction)."], "structure": {"origin_choice": 2, "cell": {"a": 4.996, "c": 11.217}, "sites": [["Y", "4a", 0, 0.25, 0.125], ["As", "4b", 0, 0.25, 0.625], ["O", "16f", 0.1463, 0.0006, 0.2962]], "relaxed_in": "r²SCAN", "before_relaxation": {"source": "a calculated one from the Open Quantum Materials Database", "space_group": "I4_1/a", "origin_choice": 2, "cell": {"a": 5.004, "c": 11.192}, "sites": [["Y", "4a", 0, 0.25, 0.125], ["As", "4b", 0, 0.25, 0.625], ["O", "16f", 0.1492, 0.0022, 0.2945]]}}, "notes_on_the_results": {"notes": ["Through its 8 O, Y shares edges with 4 Y, and corners with 8 As. Through its 4 O, As shares corners with 8 Y.", "The crystal lies 7 meV per atom above another structure of this formula, one from the Materials Project in space group I4_1/amd. That structure has a formation energy of −2.621 eV per atom and 13.1 Å³ per atom, and is listed with 12 atoms in its primitive cell. On its own mesh of k-points, that structure's gap is 4.9 eV in r²SCAN. The Materials Project or the COD lists a sample in that space group.", "The relaxed crystal is itself among the listed phases, one built by analogy with a form of NdAsO₄.", "No moments survive from a start with parallel spins.", "The band gap is direct, at Γ."]}, "run_times": {"relaxation_and_ground_state": ["The learned potential PET-MAD, first guess at the structure, which DFT may not use (12 atoms): 15 s on 4 vCPUs (AMD EPYC).", "r²SCAN single point, 2 runs (12 atoms): 6 s (75 k-points, spin-polarised) and 10 s (256 k-points) on 4 vCPUs.", "r²SCAN relaxation (12 atoms, 75 k-points, 4 steps): 14 s on 4 vCPUs (AMD EPYC).", "r²SCAN single point with band energies, 2 runs (12 atoms, 75 k-points): 5 s (bands at 3 k-points) and 10 s (bands at 80 k-points) on 4 vCPUs (AMD EPYC).", "Together these used 4.0 vCPU-minutes."]}}